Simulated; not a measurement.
{"formula": "Ba2SeS", "space_group": "R-3m", "property": "refractive index and optical absorption", "method": {"name": "r²SCAN+rVV10 by independent particles, moved to HSE06's gap, without excitons, local fields, phonons or spin–orbit coupling", "program": "dft", "known_error": "In our tests on 54 crystals with direct gaps over 1.2 eV, it missed the refractive index measured below the gap by 3% on average, while Abbe numbers were about a quarter too high, and absorption near the edge was often only half the measured."}, "notes": ["The onsets share the error of HSE06's gap. In our tests on 150 semiconductors to which it gave 1 to 4 eV, HSE06 missed the measured gap by 0.3 eV on average, and was up to about 1 eV too narrow in ionic ones.", "Coordinates of k are in the reciprocal axes of the conventional cell.", "The remaining notes are on the crystal's structure and ground state.", "The gap in r²SCAN+rVV10 is typically 20 to 30% too narrow, by our tests."], "caution": "Some of these results are doubtful; see the notes after them.", "values": {"refractive_index_at_long_wavelengths": 2.15, "electronic_permittivity": 4.6, "refractive_index_at_589_nm": 2.26, "birefringence_at_long_wavelengths": 0.002, "birefringence_at_589_nm": 0.001, "abbe_number": 12, "onset_of_direct_absorption_at_1_per_μm_eV": 3.11, "onset_above_band_gap_eV": 0.21, "onset_of_direct_absorption_at_10_per_μm_eV": 3.37, "direct_absorption_at_589_nm_per_μm": 0, "efficiency_of_an_ideal_solar_cell_0.5_μm_thick_by_direct_absorption_percent": 3.1}, "structure": {"cell": {"a": 4.595, "c": 22.526}, "sites": [["Ba", "6c", 0, 0, 0.2473], ["Se", "3a", 0, 0, 0], ["S", "3b", 0, 0, 0.5]], "relaxed_in": "r²SCAN+rVV10", "starting_structure": "a calculated one from the Alexandria database"}, "ground_state": {"method": "r²SCAN+rVV10", "program": "dft", "energy_above_hull_meV_per_atom": 4, "magnetic_order": "none"}, "notes_on_the_results": {"notes": ["Every transition is moved up by 0.58 eV, which makes the least direct gap 3.10 eV, as in HSE06. The band gap in HSE06 is 2.90 eV, and without phonons nothing is absorbed between the two.", "The transition across r²SCAN+rVV10's least direct gap, at the zone-boundary point k = (0, 0.5, 1), is allowed: its Kane energy 2|p|²/m is 1.21 eV, as a mean over polarisations (1.8 across c and 0.00 along c). Another strong transition lies only 0.03 eV higher, and isn't counted.", "The polarisations' onsets lie close together: their spread, from where one reaches 1 per μm to where all do, is 0.03 eV.", "Up to 10 eV, the mean ε₂, smoothed, has peaks of 7.2 at 6.8 eV and 7.5 at 7.6 eV.", "Sunlight (AM1.5G) offers 2.4 mA/cm² above the band gap of 2.90 eV, of which a film 500 nm thick on a mirror, with no reflection at its front, absorbs 1.3 by direct transitions. With only the radiative loss of a perfect absorber with that gap, a film's efficiency would be 3.1%.", "Spin–orbit coupling, which is left out, narrows the least direct gap by 0.12 eV, and may move the onsets by as much."]}, "run_times": {"this_property": ["HSE06 single point with band energies (4 atoms, 64 k-points, bands at 1 k-point): 11 s on 16 vCPUs (AMD EPYC).", "r²SCAN+rVV10 single point with independent-particle optics, 2 runs (4 atoms, 108 k-points): 10 s (1 k-point for the optics, 21 empty bands) and 1.7 min (35 empty bands) on 4 vCPUs (AMD EPYC).", "Together these used 10 vCPU-minutes."]}}